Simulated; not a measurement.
{"step": "Rh(CH2CHCH2)(CO)2* → Rh(CH2CHCH2)(CO)* + CO*", "covered_by": "CO*, 8 in the cell, or 7.5 a nm²", "face": "Rh(211)", "about": "Part of a network of reactions for the thermal atomic layer deposition of Rh on itself. The slab was cut from the crystal at rev-vdW-DF2's lattice (a = 3.811 Å), and is 8.4 Å thick, with its lowest 50% of atoms held. It has (111) terraces three atoms wide, between (100) steps. In rev-vdW-DF2's tests of this slab with Cl, CO and an adatom, a finer k-mesh than the energies' moved an energy of adsorption by up to 0.02 eV (1.3%), a wider cell (where the site was the same) by 0.006 eV (0.4%), and more held layers by 0.03 eV (1.7%), where the percentages are of those energies' mean size. The clean slab has no moment in rev-vdW-DF2, but r²SCAN+rVV10 has a magnetic state that is 2 meV an atom lower, which isn't used.", "method": "Plane-wave PAW DFT in our DFT code. rev-vdW-DF2 made the structures and vibrations, from starts that learned potentials proposed, and r²SCAN+rVV10, optB88-vdW and RPBE are single points on those structures. optB88-vdW is close kin to rev-vdW-DF2, so their agreement shows little. RPBE has no dispersion, so it binds large fragments too weakly, to the slab and to each other. A star marks what is adsorbed. Energies are electronic, with no zero-point energy unless they say so. PET-MAD ran with D3 dispersion. The slab is Rh72, with its lowest 36 atoms held, in a cell of 1.07 nm² by 25 Å, with a dipole correction. Its k-mesh is 2×2 shifted for structures and 3×3 for energies, which are extrapolated from a Gaussian smearing of 0.2 eV. Each energy had a search for lower electronic states. rev-vdW-DF2's also tested for a magnet, and the other methods have spin only where it found one. In a bond or a structure the slab's atoms are marked (s) and the layer's (l), and z is from the slab's highest atom under the layer alone. Atoms count as bonded within 1.22 times the sum of their covalent radii plus 0.1 Å, and hollows of different stacking aren't told apart. Wavenumbers are with the slab held still, so by the reduced mass the stretch of a bond to one of its atoms is too low, by up to about half where that atom is much the lighter. The layer is held still too, so the stretch of a heavy atom's bond to one of its light atoms can be several times too low. The layer's copies are spectators, and whatever the equation names is added to them. Every structure has that same count, which stay whole on the slab but are arranged anew, and its energy is taken against the layer alone, as its own search arranged it, which needn't be the lowest way. What is added can squeeze the spectators into the rest of a small cell, which can cost more than on a wide face at this coverage. Only a metal atom that is added, bare or in a complex, may bond to spectators, and not if one of its ligands is their like. Any other bond to one counts as another species, and so as another step. Whether such a layer would form, or last at a process's temperature, isn't tested here. Each reactant and product is at its lowest found, in a cell of its own with the whole layer. But Rh(CH2CHCH2)(CO)2* was sought by landing the free molecule, so a lower form may lie behind a barrier. A path may pass through such a form, and the values still count from the given one.", "the_layer_alone_in_rev-vdW-DF2": {"copies_by_their_bonds": {"C to 2 Rh": 6, "C to 1 Rh": 2}}, "search": "The learned potential PET-MAD began 18 scans and 40 guesses with the bonds half made, tried tops in 112 further arrangements of the spectators, and refined the lowest. DFT tried 3 of its lowest paths, and a lower one may exist. Moves between sites, of the spectators too, are taken to be faster than the step.", "known_errors": ["Against 15 barriers of small molecules on Ru, Rh, Ir and NiAl, derived from measurements (three are those of functionals that match molecular beams, one of them RPBE), the mean absolute error was 0.41 eV (46% of the mean size) in rev-vdW-DF2, 0.50 (55%) in r²SCAN+rVV10, 0.35 (39%) in optB88-vdW and 0.16 (18%) in RPBE. On average rev-vdW-DF2 put the 7 from the gas 0.56 eV (77%) too low, the 5 splittings on the surface 0.29 eV (31%) too low and the 3 recombinations 0.28 eV (22%) too high. In rev-vdW-DF2, 29 differences between them of over 0.2 eV (0.87 on average) were 58% off, and 86% had the right sign. So rev-vdW-DF2 missed our pass mark (0.2 eV and 25%, with differences under 50% off and 85% right in sign). RPBE met it. Trends between faces are barely tested. No measured case had a halogen, a precursor or a large ligand, or was on Mo or a silicide.", "In all 26 whole reactions that were checked against tabulated enthalpies (of metal halides, carbonyls and RuO₄), all four methods put the way from the gaseous precursor to the film too far uphill, by a mean 1.6 to 1.9 eV a molecule (47% to 57% of the mean size). Their spread doesn't show this error, and how it's shared among the steps is unknown.", "That check is of clean faces. Among spectators only two values were checked, water's binding among O on Ru and CO's barrier to burning among O on Rh (with 0.44 of a layer, against the measured 0.5), and the mean absolute error was 0.18 eV (20% of the mean size) in rev-vdW-DF2, 0.33 (37%) in r²SCAN+rVV10, 0.18 (21%) in optB88-vdW and 0.27 (30%) in RPBE. These are too few for a pass.", "A lower arrangement may exist. A fragment that is no step's reactant has seldom had such a start.", "Of 161 random states and tops on covered faces, a search twice as long from another seed found one lower by over 0.1 eV for 29 (18%), by 1.12 eV at most, and only a higher one for 25. It found one for 1 of the 2 that had none.", "In 14 random cases with no spin in the narrower cells, VASP's r²SCAN+rVV10 gave the saddles' heights over their two ends within 0.008 eV of this program's on average (1.0% of their mean size), and 0.04 eV at worst."], "outcome": "The top is a saddle that was converged on DFT's forces, with a negative curvature along its mode. DFT relaxations from its two sides gave the structures before and after it. Those could stop at 0.05 eV/Å, so either may be a shelf and no true minimum.", "top_above_the_reactants_eV": {"covered": {"rev-vdW-DF2": 0.5, "r²SCAN+rVV10": 0.47, "optB88-vdW": 0.6, "RPBE": 0.73, "range": "0.26 eV, 45% of their mean size (0.13 eV without RPBE)"}, "clean": {"rev-vdW-DF2": 0.11, "r²SCAN+rVV10": 0.13, "optB88-vdW": 0.06, "RPBE": 0.05}}, "top_above_the_free_molecule_eV": {"covered": {"rev-vdW-DF2": -2.18, "r²SCAN+rVV10": -2.83, "optB88-vdW": -1.8, "RPBE": 1.6, "range": "4.43 eV, 211% of their mean size (1.03 eV without RPBE)", "signs": "differ, but only by RPBE's"}, "clean": {"rev-vdW-DF2": -4.19, "r²SCAN+rVV10": -4.77, "optB88-vdW": -4.11, "RPBE": -2.25}}, "rise_of_the_top_from_the_clean_face_eV": {"rev-vdW-DF2": 2.01, "r²SCAN+rVV10": 1.94, "optB88-vdW": 2.31, "RPBE": 3.86, "range": "1.92 eV, 76% of their mean size (0.37 eV without RPBE)", "signs": "agree"}, "entrance": "PET-MAD pressed the molecule through the layer onto the slab and lifted it off in several ways, and DFT relaxed only the highest point of the lowest one or two, with the height of its centre held and springs that keep its bonds from stretching far, which can raise it. A point whose layer then moved by over 0.8 Å is passed over, so the easiest way in may be lower. It lay 5.1 Å from the slab, and at -0.36 eV against the free molecule in rev-vdW-DF2. So no clear barrier over the gas was seen, but the potential may hide one further in. The layer moved by up to 0.3 Å in that relaxation, so a point further in may lie higher.", "rates": {"about": "By transition-state theory, at kT/h over the highest in free energy of the top and the two sides, with no tunnelling, diffusion or count of equivalent paths. Where two fragments meet, a constant is per site, and is to be multiplied by both coverages. The adsorbate's atoms vibrate harmonically on a rigid slab, with imaginary modes and those under 50 cm⁻¹ raised to that, which understates the entropy of what is loosely bound. They leave out the layer's own vibrations and the entropy of its arrangements. The products apart have no energy here, so no rise to them is counted.", "°C": [200, 300, 400], "forward": {"rev-vdW-DF2_zero_point_change_to_the_top_eV": -0.03, "rev-vdW-DF2_prefactor_over_the_top_at_300_°C_per_s": "5.5e+12", "log10_rate_constant_per_s": {"rev-vdW-DF2": [7.7, 8.6, 9.3], "r²SCAN+rVV10": [8.0, 8.9, 9.5], "optB88-vdW": [6.6, 7.7, 8.5], "RPBE": [5.2, 6.6, 7.5], "range": [2.8, 2.3, 2.0], "range_without_RPBE": [1.4, 1.2, 1.0]}}, "from_the_gas": {"about": "Of an ideal gas that is trapped at every collision, and then either leaves or takes this step, on 15 sites a nm². It assumes a free way to where the path begins, which may be a ready hole in the layer, so the real chance may be orders of magnitude lower.", "collisions_per_site_and_s_at_10_Pa": [5700.0, 5200.0, 4800.0], "log10_chance_per_collision_if_the_way_in_is_free": {"rev-vdW-DF2": [0.0, 0.0, 0.0], "r²SCAN+rVV10": [0.0, 0.0, 0.0], "optB88-vdW": [0.0, 0.0, 0.0], "RPBE": [-24.7, -21.6, -19.3], "range": [24.7, 21.6, 19.3], "range_without_RPBE": [0.0, 0.0, 0.0]}}}, "in_rev-vdW-DF2": {"apart": {"Rh(CH2CHCH2)(CO)2*": "Rh to 5 Rh; C to 1 Rh (×4)"}, "along_the_path": {"before": {"eV_against_the_top_on_the_structures_mesh": -0.03, "parting_Rh1–C12_Å": 2.05, "bonded": "Rh to 5 Rh; C to 1 Rh (×4); C to 2 Rh"}, "top": {"eV_against_the_top_on_the_structures_mesh": 0.0, "parting_Rh1–C12_Å": 2.35, "bonded": "Rh to 5 Rh; C to 1 Rh (×4); C to 2 Rh"}, "after": {"eV_against_the_top_on_the_structures_mesh": -0.19, "parting_Rh1–C12_Å": 3.3, "bonded": "Rh to 5 Rh; C to 1 Rh (×3); C to 2 Rh (×2)"}}, "at_the_top": {"bonds_to_the_slab_Å": {"Rh1–Rh(s)": [2.58, 2.6, 2.64, 2.65, 2.66], "C2–Rh(s)": [2.12], "C5–Rh(s)": [2.44, 2.46], "C7–Rh(s)": [2.19], "C10–Rh(s)": [2.05], "C12–Rh(s)": [1.9]}, "own_bonds_Å": {"C2–C5": 1.43, "Rh1–C7": 2.47, "C5–C7": 1.44, "Rh1–C10": 1.94, "C10–O11": 1.18, "Rh1–C12": 2.35, "C12–O13": 1.16}, "bader_charge_e": -0.03, "bader_charges_e": {"Rh1": 0.25, "C2": -0.08, "C5": -0.07, "C7": -0.16, "C10": 0.82, "O11": -1.06, "C12": 0.91, "O13": -1.04}, "work_function_eV": {"the_layer_alone": 6.65, "with_it": 6.33}, "wavenumbers_cm-1": "134i 77 91 119 135 144 165 176 204 217 224 279 332 350 363 385 420 423 479 494 744 767 916 947 986 997 1023 1187 1207 1351 1402 1445 1809 1935 2906 3053 3061 3097 3149", "to_the_nearest_spectators_Å": ["H3–O(l) 2.14", "C2–C(l) 2.75", "C12–C(l) 2.76"], "structure_Å": "Rh1 0.00 0.00 0.67; C2 2.43 -3.43 1.87; H3 3.00 -2.53 1.68; H4 2.96 -4.18 2.45; C5 1.03 -3.28 2.09; H6 0.46 -4.10 2.54; C7 0.42 -1.97 2.09; H8 1.18 -1.17 2.16; H9 -0.43 -1.85 2.76; C10 1.49 1.08 1.26; O11 2.06 1.24 2.28; C12 -2.12 0.12 1.67; O13 -2.15 0.48 2.78; Rh(s) -0.96 0.81 -1.58; Rh(s) 1.12 -0.89 -1.57; Rh(s) 1.49 1.63 -0.72; Rh(s) -0.26 -2.58 0.11; Rh(s) -2.43 -0.83 0.06; Rh(s) 1.82 -4.28 0.02; O(l) 4.41 -0.95 1.96; C(l) 2.24 -6.07 1.10; C(l) -2.14 -2.58 1.11"}}, "notes": ["Rh(CH2CHCH2)(CO)2* is bound differently on the clean face (Rh to 5 Rh; C to 2 Rh; H to 1 Rh; C to 1 Rh (×3)), so the two faces' values are of unlike states.", "In RPBE the reactant lies above the free molecule at this structure, so barriers and rates from that state mean little there."], "run_times": ["a search for a fragment's layers with the learned potential PET-MAD (116 atoms): 4,606 s on 16 vCPUs (AMD EPYC).", "anneals by molecular dynamics, and relaxations with a learned potential, and not DFT (88 atoms): 106 s on one shared H100.", "relaxations with a learned potential, and not DFT (88 atoms): 1 s on one shared H100.", "rev-vdW-DF2 relaxation of a slab in our DFT code, 4 runs (88 atoms): 237 to 259 s each on 16 vCPUs (AMD EPYC).", "rev-vdW-DF2 single point on a slab in our DFT code, with a search for lower electronic states, 3 runs (88 to 101 atoms): 57 to 557 s each on 16 vCPUs (AMD EPYC, Intel Xeon).", "a search for a fragment's poses with the learned potential PET-MAD (85 atoms): 1,250 s on 16 vCPUs (AMD EPYC).", "a search for a step's saddles with the learned potential PET-MAD, 2 runs (85 to 101 atoms): 529 to 4,126 s each on 16 vCPUs (AMD EPYC, Intel Xeon).", "a search for a fragment's poses among spectators with the learned potential PET-MAD (101 atoms): 1,423 s on 16 vCPUs (Intel Xeon).", "rev-vdW-DF2 search for a saddle and its ends in our DFT code, with the learned potential PET-MAD choosing the steps (101 atoms): 2,224 s on 16 vCPUs (Intel Xeon).", "r²SCAN+rVV10 single point on a slab in our DFT code, with a search for lower electronic states, 2 runs (88 to 101 atoms): 216 to 312 s each on 16 vCPUs (AMD EPYC).", "optB88-vdW single point on a slab in our DFT code, with a search for lower electronic states, 2 runs (88 to 101 atoms): 61 to 69 s each on 16 vCPUs (AMD EPYC).", "RPBE single point on a slab in our DFT code, with a search for lower electronic states, 2 runs (88 to 101 atoms): 42 to 62 s each on 16 vCPUs (AMD EPYC).", "rev-vdW-DF2 force constants of an adsorbate by finite differences in our DFT code, 3 runs (101 atoms): 812 to 1,598 s each on 16 vCPUs (AMD EPYC, Intel Xeon)."]}